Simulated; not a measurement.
{"material": "ErSi on InGaAs₂(001)", "family": "semiconductors under one contact", "design": {"semiconductor": "InGaAs2", "face": "(001)", "contact": "ErSi"}, "name": "ErSi on InGaAs₂(001)", "semiconductor": "InGaAs2", "semiconductor_face": "(001)", "contact": "ErSi", "contact_structure": "CrB type", "contact_space_group": "Cmcm", "spin": "none, so any magnetic order is left out", "terminating_element": null, "segregated_element": null, "method": "Periodic cells of alternating semiconductor and contact, each with two interfaces and its own orientation of the contact, which takes the strain. The learned potential PET-MAD chose each cell's endings and arrangement. Our DFT code then relaxed all but the semiconductor's middle in r²SCAN (PAW, 480 eV). A barrier joins r²SCAN's Fermi level to the bulk's HSE06 band edges through the electrostatic potential in that middle, with spin–orbit coupling in the valence edge. It and the interface energy are means of the cell's two interfaces. The interface energy is against the bulk semiconductor and the strained contact, whose strain energy is the learned potential's, at the chemical potentials given, which are in the middle of any range that is left free, and against the pure element for any added atoms. That with no reservoir has each cell at the potentials that favour it least, of those that the two crystals allow with the difference between the two mixed elements held as given. A relaxation has settled once its forces are under 0.12 eV/Å and the next step promises under 0.03 eV, or once they are under 0.35 eV/Å and two steps have gained under 0.03 eV.", "check_against_measurements": {"summary": "The calculated electron barriers were compared with 84 published values, for cleanly laid metals and a few silicides on 16 semiconductors, and their difference between two semiconductors under one contact was 0.42 eV off (root mean square), or 0.38 eV without two partly finished cases. Diamond, SiC, GaN and ZnO were then set aside, as their barriers had been 0.6 to 1.2 eV off in separate checks of changing the contact, and on the other eleven it was 0.30 eV off, against 0.58 eV for predicting none, with barriers that were 0.16 eV too low on average, and nearly 0.4 eV on ZnS, ZnTe and CdTe. The difference between two contacts on one III–V crystal was worse than predicting none, and so was that between two nitrides or other such compounds on Si or Ge. On Ge, counting a later comparison, six of the seven contacts that were calculated under 0.35 eV measure 0.49 to 0.60. The ordered alloys, InAs, GaSb, AlSb, AlP, BP, BAs, BeTe, CdSe, the polar faces of CdS, compound contacts on any of these but Si and Ge, hole barriers, interface energies and the effect of changing the face are unchecked.", "properties": {"electron barrier": {"bar": "missed, with an error in a change of 0.42 eV, against a bar of 0.40 and 1.50 for predicting no change, once two partly finished cases are counted", "least_change_taken_as_resolved": "0.45 eV"}}, "failed": {"a barrier's change between two contacts on one III–V crystal": "an error in a change of 0.22 eV, against a bar of 0.40 and 0.17 for predicting no change", "a barrier's change between two nitrides or other such compounds on Si or Ge": "an error in a change of 0.36 eV, against a bar of 0.40 and 0.26 for predicting no change"}}, "known_limit": "Where our DFT code holds a lanthanide's 4f shell in the core, it uses pslibrary's PAW files with an added f projector. That projector was set by agreement with VASP, so a repeat in VASP isn't wholly independent.", "notes": ["arsenic's chemical potential is against its layers as r²SCAN relaxed them, which lie much further apart than in grey arsenic", "the 4f electrons of Er are held in the core, as for a trivalent atom", "every interface is clean and at 0 K; the search lets the outer 3 to 4 Å of each crystal mix, which for a reactive metal can take up most or all of the contact, as that may be only 11 Å thick", "the search is short and can miss the lowest arrangement, and the barriers have no image lowering or band bending", "the k-mesh is shifted to leave out the zone's centre, so states at a band's very edge aren't sampled; a negative barrier means that the Fermi level lies in the band, and its size is rough", "VASP supplied the band edges' small steps from the k-mesh to the true extrema, and the spin–orbit shift", "the learned potential was given Y in place of Er", "the two mixed elements' chemical potentials differ as the energies of formation of InAs and GaAs do, or as nearly as the contact allows", "InGaAs₂ is an ordered crystal, which stands for the alloy with equal parts"], "caution": "Some of these results are doubtful; see the notes after them.", "electron_barrier_eV": -0.32, "hole_barrier_eV": 0.84, "hse06_band_gap_eV": 0.52, "interface_energy_J_per_m2": -0.11, "interface_energy_with_no_reservoir_J_per_m2": 0.86, "values_are": "means over the cells", "cells_without_a_result": 0, "barrier_standard_error_eV": 0.09, "barrier_standard_error_is": "from the difference between a cell's two interfaces", "chemical_potentials_against_the_elements_eV": {"In": -0.36, "Ga": -0.49, "As": -0.36, "Er": -0.9, "Si": -0.9}, "cells": [{"contact_face": "(110)", "contact_strains_percent": [-0.7, -2.1], "area_angstrom2": 103.5, "formula": "As53Er42Ga23In24Si30", "electron_barrier_eV": -0.14, "hole_barrier_eV": 0.66, "interface_energy_J_per_m2": -0.23, "k_mesh": [4, 2, 1], "largest_force_eV_per_angstrom": 0.053, "relaxation_settled": true, "thickest_mixed_layer_angstrom": 2.6, "contact_atoms": 72, "contact_atoms_over_3.6_angstrom_from_the_semiconductors": 46, "structure_from_the_learned_potential": {"lattice_angstrom": [[4.154, 8.308, 0.0], [-8.308, 8.308, 0.0], [-1.437, 4.057, 39.977]], "species": ["Si", "Si", "Si", "Si", "Si", "Si", "Si", "Si", "Si", "Si", "Er", "Er", "Er", "Er", "Er", "Er", "Er", "Er", "Er", "Er", "As", "As", "As", "As", "As", "In", "Er", "In", "In", "In", "In", "Er", "In", "As", "As", "As", "As", "As", "As", "Ga", "Ga", "Ga", "Ga", "Ga", "Ga", "As", "As", "As", "As", "As", "As", "In", "In", "In", "In", "In", "In", "As", "As", "As", "As", "As", "As", "Ga", "Ga", "Ga", "Ga", "Ga", "Ga", "As", "As", "As", "As", "As", "As", "In", "In", "In", "In", "In", "In", "As", "As", "As", "As", "As", "As", "Ga", "Ga", "Ga", "Ga", "Ga", "Ga", "As", "As", "As", "As", "As", "As", "In", "In", "In", "In", "In", "In", "As", "As", "As", "As", "As", "As", "Ga", "Ga", "Ga", "Ga", "Er", "Er", "As", "As", "As", "As", "As", "As", "Er", "Er", "Er", "Ga", "Er", "Er", "Er", "Er", "Er", "Si", "Si", "Si", "Si", "Si", "Si", "Si", "Si", "Si", "Si", "Er", "Er", "Er", "Er", "Er", "Er", "Er", "Er", "Er", "Er", "Si", "Si", "Si", "Si", "Si", "Si", "Si", "Si", "Si", "Si", "Er", "Er", "Er", "Er", "Er", "Er", "Er", "Er", "Er", "Er"], "cartesian_positions_angstrom": [[-1.474, 9.876, -16.363], [-4.773, 8.235, -16.353], [-2.273, 3.241, -16.36], [-3.967, 14.863, -16.355], [1.043, 4.902, -16.332], [-0.423, 11.98, -15.702], [-3.766, 10.33, -15.665], [-1.248, 5.36, -15.676], [-7.103, 8.649, -15.638], [2.069, 7.014, -15.631], [-5.768, 6.094, -14.757], [0.813, 9.422, -14.67], [-2.463, 7.758, -14.612], [0.028, 2.765, -14.648], [-4.981, 12.726, -14.642], [-2.06, 11.082, -13.435], [-2.844, 4.417, -13.443], [-5.329, 9.286, -13.384], [0.504, 6.06, -13.335], [3.697, 7.767, -13.246], [-3.229, 13.688, -12.681], [-1.739, 1.976, -12.572], [-0.784, 8.634, -12.484], [-4.167, 6.75, -12.504], [1.726, 3.418, -12.506], [-0.597, 4.019, -11.044], [-4.61, 12.429, -10.676], [-6.481, 9.388, -10.416], [-1.925, 10.63, -10.286], [-5.818, 5.563, -10.377], [1.975, 6.777, -10.384], [-2.065, 6.956, -10.639], [2.022, 9.55, -10.009], [-4.231, 10.259, -8.818], [-0.072, 6.305, -8.699], [-4.06, 14.529, -8.823], [-3.943, 6.196, -8.636], [0.002, 10.375, -8.569], [0.042, 2.217, -8.768], [0.076, 12.487, -7.237], [-4.219, 8.244, -7.287], [-4.133, 12.459, -7.329], [-0.033, 0.001, -7.338], [0.066, 4.278, -7.293], [-0.063, 8.283, -7.226], [-2.055, 12.454, -5.948], [-6.281, 8.317, -5.946], [2.125, 4.154, -5.935], [2.06, 8.307, -5.937], [-2.004, 4.151, -5.911], [-2.147, 8.313, -5.903], [-2.077, 10.385, -4.323], [-2.077, 14.54, -4.323], [-6.231, 10.385, -4.323], [2.077, 6.231, -4.323], [2.077, 10.385, -4.323], [-2.077, 6.231, -4.323], [0.0, 10.385, -2.726], [-4.154, 6.231, -2.726], [-4.154, 10.385, -2.726], [-4.154, 14.54, -2.726], [0.0, 2.077, -2.726], [0.0, 6.231, -2.726], [0.0, 12.462, -1.363], [-4.154, 8.308, -1.363], [-4.154, 12.462, -1.363], [0.0, 0.0, -1.363], [0.0, 4.154, -1.363], [0.0, 8.308, -1.363], [-2.077, 12.462, 0.0], [-6.231, 8.308, 0.0], [2.077, 4.154, 0.0], [2.077, 8.308, 0.0], [-2.077, 4.154, 0.0], [-2.077, 8.308, 0.0], [-2.077, 10.385, 1.597], [-2.077, 14.54, 1.597], [-6.231, 10.385, 1.597], [2.077, 6.231, 1.597], [2.077, 10.385, 1.597], [-2.077, 6.231, 1.597], [0.0, 10.385, 3.195], [-4.154, 6.231, 3.195], [-4.154, 10.385, 3.195], [-4.154, 14.54, 3.195], [0.0, 2.077, 3.195], [0.0, 6.231, 3.195], [0.0, 12.462, 4.557], [-4.154, 8.308, 4.557], [-4.154, 12.462, 4.557], [0.0, 0.0, 4.557], [0.0, 4.154, 4.557], [0.0, 8.308, 4.557], [-2.078, 12.43, 5.915], [-6.218, 8.316, 5.884], [2.041, 4.141, 5.966], [2.066, 8.317, 5.906], [-2.05, 4.182, 5.982], [-2.069, 8.294, 5.942], [-6.144, 6.233, 7.426], [-2.205, 10.37, 7.53], [2.006, 6.268, 7.517], [-6.38, 10.325, 7.529], [-2.029, 2.058, 7.533], [-1.872, 6.271, 7.606], [-4.101, 14.549, 8.904], [-0.058, 10.442, 9.028], [-4.064, 6.314, 9.053], [-4.317, 10.31, 9.206], [-0.048, 1.753, 9.224], [0.1, 6.352, 9.409], [-4.019, 12.552, 10.198], [-4.009, 4.206, 10.279], [-0.087, 8.598, 10.617], [-4.217, 8.226, 10.605], [0.632, 3.881, 10.87], [3.713, 7.91, 11.107], [-2.022, 12.64, 11.575], [-1.976, 4.101, 11.786], [-2.291, 8.534, 12.142], [-5.338, 13.419, 12.194], [-6.066, 7.844, 12.266], [1.381, 8.618, 12.551], [-0.801, 6.29, 13.152], [-3.619, 11.0, 13.157], [-4.236, 4.396, 13.389], [-6.917, 9.805, 13.567], [-1.382, 2.512, 14.154], [-3.138, 14.344, 14.18], [-3.975, 7.73, 14.395], [-0.561, 9.352, 14.429], [1.791, 4.318, 14.565], [-1.842, 11.743, 15.48], [-0.147, 0.144, 15.541], [-2.572, 5.184, 15.506], [-5.163, 10.137, 15.574], [0.687, 6.822, 15.624], [-5.0, 5.615, 16.063], [-4.121, 12.285, 16.101], [-1.615, 7.292, 16.154], [1.733, 8.918, 16.198], [0.802, 2.253, 16.279], [-2.843, 9.669, 17.29], [2.992, 6.344, 17.332], [0.501, 11.347, 17.228], [-6.168, 7.994, 17.335], [-0.357, 4.675, 17.327], [-5.707, 11.274, 18.432], [0.108, 7.948, 18.451], [-2.384, 12.923, 18.407], [-0.732, 1.28, 18.494], [-3.233, 6.276, 18.397], [1.382, 5.366, 19.602], [-1.094, 10.37, 19.565], [-3.593, 15.337, 19.601], [-1.95, 3.71, 19.585], [-4.418, 8.697, 19.586], [-0.933, 5.837, 20.194], [-3.405, 10.828, 20.183], [2.396, 7.486, 20.216], [-0.095, 12.491, 20.185], [-6.725, 9.16, 20.208], [-2.118, 8.263, 21.352], [-4.626, 13.236, 21.35], [1.185, 9.917, 21.366], [-5.447, 6.591, 21.348], [0.356, 3.266, 21.366], [-4.982, 9.849, 22.472], [0.8, 6.511, 22.494], [-1.674, 11.507, 22.48], [-4.177, 16.486, 22.482], [-2.515, 4.856, 22.484]]}, "structure_relaxed_in_r2scan": {"lattice_angstrom": [[4.154, 8.308, 0.0], [-8.308, 8.308, 0.0], [-1.558, 4.145, 39.71]], "species": ["Si", "Si", "Si", "Si", "Si", "Si", "Si", "Si", "Si", "Si", "Er", "Er", "Er", "Er", "Er", "Er", "Er", "Er", "Er", "Er", "As", "As", "As", "As", "As", "In", "Er", "In", "In", "In", "In", "Er", "In", "As", "As", "As", "As", "As", "As", "Ga", "Ga", "Ga", "Ga", "Ga", "Ga", "As", "As", "As", "As", "As", "As", "In", "In", "In", "In", "In", "In", "As", "As", "As", "As", "As", "As", "Ga", "Ga", "Ga", "Ga", "Ga", "Ga", "As", "As", "As", "As", "As", "As", "In", "In", "In", "In", "In", "In", "As", "As", "As", "As", "As", "As", "Ga", "Ga", "Ga", "Ga", "Ga", "Ga", "As", "As", "As", "As", "As", "As", "In", "In", "In", "In", "In", "In", "As", "As", "As", "As", "As", "As", "Ga", "Ga", "Ga", "Ga", "Er", "Er", "As", "As", "As", "As", "As", "As", "Er", "Er", "Er", "Ga", "Er", "Er", "Er", "Er", "Er", "Si", "Si", "Si", "Si", "Si", "Si", "Si", "Si", "Si", "Si", "Er", "Er", "Er", "Er", "Er", "Er", "Er", "Er", "Er", "Er", "Si", "Si", "Si", "Si", "Si", "Si", "Si", "Si", "Si", "Si", "Er", "Er", "Er", "Er", "Er", "Er", "Er", "Er", "Er", "Er"], "cartesian_positions_angstrom": [[-1.353, 9.788, -16.316], [-4.665, 8.137, -16.291], [-2.159, 3.161, -16.321], [-3.838, 14.774, -16.29], [1.171, 4.795, -16.285], [-0.328, 11.915, -15.633], [-3.655, 10.25, -15.582], [-1.121, 5.282, -15.648], [-6.992, 8.587, -15.562], [2.187, 6.935, -15.603], [-5.66, 6.023, -14.687], [0.951, 9.364, -14.693], [-2.344, 7.661, -14.634], [0.122, 2.689, -14.62], [-4.848, 12.657, -14.599], [-1.941, 10.941, -13.362], [-2.734, 4.366, -13.468], [-5.206, 9.204, -13.332], [0.646, 5.966, -13.371], [3.802, 7.678, -13.265], [-3.122, 13.611, -12.636], [-1.645, 1.925, -12.574], [-0.566, 8.439, -12.617], [-4.004, 6.693, -12.55], [1.822, 3.331, -12.516], [-0.539, 4.041, -11.096], [-4.646, 12.493, -10.682], [-6.48, 9.392, -10.418], [-2.198, 10.567, -10.255], [-6.034, 5.348, -10.028], [1.92, 6.78, -10.425], [-2.013, 7.128, -10.683], [1.945, 9.555, -10.014], [-4.394, 10.402, -8.669], [-0.116, 6.319, -8.705], [-4.197, 14.537, -8.704], [-3.972, 6.255, -8.725], [-0.115, 10.405, -8.617], [-0.015, 2.179, -8.756], [0.058, 12.517, -7.288], [-4.25, 8.275, -7.304], [-4.231, 12.478, -7.24], [-0.053, 0.034, -7.306], [0.003, 4.257, -7.329], [-0.1, 8.324, -7.254], [-2.076, 12.466, -5.954], [-6.296, 8.313, -5.926], [2.025, 4.169, -5.899], [2.026, 8.314, -5.938], [-2.043, 4.157, -5.92], [-2.173, 8.318, -5.909], [-2.077, 10.385, -4.323], [-2.077, 14.54, -4.323], [-6.231, 10.385, -4.323], [2.077, 6.231, -4.323], [2.077, 10.385, -4.323], [-2.077, 6.231, -4.323], [0.0, 10.385, -2.726], [-4.154, 6.231, -2.726], [-4.154, 10.385, -2.726], [-4.154, 14.54, -2.726], [0.0, 2.077, -2.726], [0.0, 6.231, -2.726], [0.0, 12.462, -1.363], [-4.154, 8.308, -1.363], [-4.154, 12.462, -1.363], [0.0, 0.0, -1.363], [0.0, 4.154, -1.363], [0.0, 8.308, -1.363], [-2.077, 12.462, 0.0], [-6.231, 8.308, 0.0], [2.077, 4.154, 0.0], [2.077, 8.308, 0.0], [-2.077, 4.154, 0.0], [-2.077, 8.308, 0.0], [-2.077, 10.385, 1.597], [-2.077, 14.54, 1.597], [-6.231, 10.385, 1.597], [2.077, 6.231, 1.597], [2.077, 10.385, 1.597], [-2.077, 6.231, 1.597], [0.0, 10.385, 3.195], [-4.154, 6.231, 3.195], [-4.154, 10.385, 3.195], [-4.154, 14.54, 3.195], [0.0, 2.077, 3.195], [0.0, 6.231, 3.195], [0.0, 12.462, 4.557], [-4.154, 8.308, 4.557], [-4.154, 12.462, 4.557], [0.0, 0.0, 4.557], [0.0, 4.154, 4.557], [0.0, 8.308, 4.557], [-2.082, 12.441, 5.919], [-6.221, 8.326, 5.887], [2.045, 4.138, 5.974], [2.072, 8.318, 5.921], [-2.052, 4.162, 5.981], [-2.069, 8.285, 5.936], [-6.17, 6.247, 7.449], [-2.182, 10.366, 7.529], [2.015, 6.264, 7.551], [-6.363, 10.327, 7.572], [-2.012, 2.055, 7.581], [-1.894, 6.252, 7.61], [-4.106, 14.578, 8.968], [-0.053, 10.443, 9.049], [-4.079, 6.29, 9.06], [-4.272, 10.299, 9.204], [-0.024, 1.767, 9.28], [0.068, 6.349, 9.402], [-4.024, 12.543, 10.217], [-4.021, 4.199, 10.321], [-0.083, 8.586, 10.637], [-4.221, 8.204, 10.603], [0.557, 3.936, 10.908], [3.804, 7.945, 11.2], [-2.021, 12.608, 11.602], [-1.995, 4.096, 11.828], [-2.29, 8.537, 12.126], [-5.331, 13.383, 12.209], [-6.029, 7.821, 12.289], [1.401, 8.595, 12.542], [-0.846, 6.286, 13.23], [-3.583, 11.02, 13.192], [-4.245, 4.401, 13.416], [-6.919, 9.828, 13.53], [-1.384, 2.533, 14.186], [-3.118, 14.319, 14.212], [-3.969, 7.732, 14.373], [-0.541, 9.323, 14.398], [1.8, 4.321, 14.56], [-1.844, 11.73, 15.453], [-0.154, 0.129, 15.448], [-2.561, 5.192, 15.475], [-5.181, 10.119, 15.54], [0.712, 6.829, 15.582], [-4.994, 5.626, 16.04], [-4.138, 12.288, 16.085], [-1.617, 7.311, 16.124], [1.738, 8.943, 16.152], [0.78, 2.27, 16.232], [-2.841, 9.672, 17.215], [3.002, 6.348, 17.266], [0.506, 11.354, 17.159], [-6.189, 7.989, 17.248], [-0.351, 4.692, 17.257], [-5.716, 11.257, 18.346], [0.122, 7.942, 18.365], [-2.38, 12.908, 18.331], [-0.736, 1.274, 18.404], [-3.22, 6.275, 18.322], [1.386, 5.357, 19.48], [-1.087, 10.366, 19.437], [-3.591, 15.324, 19.475], [-1.943, 3.704, 19.457], [-4.42, 8.688, 19.448], [-0.932, 5.852, 20.086], [-3.412, 10.838, 20.066], [2.39, 7.499, 20.116], [-0.094, 12.512, 20.066], [-6.738, 9.174, 20.101], [-2.121, 8.279, 21.18], [-4.638, 13.243, 21.192], [1.185, 9.928, 21.2], [-5.45, 6.605, 21.182], [0.347, 3.283, 21.206], [-4.991, 9.849, 22.298], [0.799, 6.504, 22.332], [-1.66, 11.505, 22.288], [-4.182, 16.486, 22.318], [-2.508, 4.856, 22.307]]}}, {"contact_face": "(021)", "contact_strains_percent": [3.8, 2.1], "area_angstrom2": 86.3, "formula": "As46Er33Ga20In20Si24", "electron_barrier_eV": -0.32, "hole_barrier_eV": 0.84, "interface_energy_J_per_m2": 0.14, "rough_electron_barriers_at_the_semiconductors_upper_and_lower_faces_from_the_field_in_its_middle_eV": [0.03, -0.68], "k_mesh": [4, 4, 1], "largest_force_eV_per_angstrom": 0.055, "relaxation_settled": true, "thickest_mixed_layer_angstrom": 3.9, "contact_atoms": 57, "contact_atoms_over_3.6_angstrom_from_the_semiconductors": 36, "structure_from_the_learned_potential": {"lattice_angstrom": [[4.154, 8.308, 0.0], [-8.308, 4.154, 0.0], [-1.324, 2.256, 40.48]], "species": ["Er", "Er", "Er", "Er", "Er", "Er", "Si", "Si", "Si", "Si", "Si", "Si", "Er", "Er", "Er", "Er", "Er", "Er", "As", "As", "As", "As", "As", "In", "In", "In", "In", "In", "Er", "Er", "As", "As", "As", "As", "As", "Ga", "Ga", "Ga", "Ga", "Ga", "As", "As", "As", "As", "As", "In", "In", "In", "In", "In", "As", "As", "As", "As", "As", "Ga", "Ga", "Ga", "Ga", "Ga", "As", "As", "As", "As", "As", "In", "In", "In", "In", "In", "As", "As", "As", "As", "As", "Ga", "Ga", "Ga", "Ga", "Ga", "As", "As", "As", "As", "As", "In", "In", "In", "In", "In", "As", "As", "As", "As", "As", "Er", "Ga", "Ga", "Ga", "Ga", "As", "As", "As", "Ga", "As", "As", "As", "Er", "Er", "Er", "Er", "Er", "Er", "Si", "Si", "Si", "Si", "Si", "Si", "Er", "Er", "Er", "Er", "Er", "Er", "Si", "Si", "Si", "Si", "Si", "Si", "Er", "Er", "Er", "Er", "Er", "Er", "Si", "Si", "Si", "Si", "Si", "Si"], "cartesian_positions_angstrom": [[-5.609, 8.049, -17.351], [-1.463, 2.518, -17.341], [-1.446, 9.441, -17.334], [-4.486, 11.615, -17.125], [-0.344, 6.089, -17.123], [-4.491, 4.698, -17.108], [-7.111, 5.575, -15.998], [1.221, 8.378, -15.996], [-2.947, 6.972, -15.945], [0.437, 3.745, -15.518], [-3.693, 9.289, -15.511], [-3.707, 2.371, -15.485], [2.009, 6.034, -14.275], [-2.149, 4.681, -14.185], [-6.352, 3.236, -14.12], [-5.338, 6.846, -13.96], [-1.016, 8.282, -13.891], [-1.028, 1.348, -13.856], [0.353, 3.941, -13.143], [-3.812, 9.246, -13.129], [-3.747, 2.569, -13.11], [1.335, 7.634, -12.102], [-6.851, 5.056, -12.086], [-1.836, 6.564, -11.214], [-2.099, 1.553, -10.862], [-6.3, 7.178, -10.485], [-1.968, 9.508, -10.831], [2.022, 5.848, -10.278], [-6.271, 4.116, -9.492], [-2.061, 4.098, -9.196], [-4.133, 6.162, -8.902], [-0.033, 10.449, -8.806], [0.035, 2.129, -8.686], [-0.108, 6.193, -8.737], [-4.088, 10.386, -8.844], [-4.214, 4.207, -7.143], [-4.064, 8.276, -7.43], [-0.176, -0.018, -7.312], [0.229, 4.17, -7.212], [-0.07, 8.324, -7.394], [-6.339, 4.152, -5.939], [2.246, 4.16, -5.919], [1.975, 8.312, -5.958], [-2.022, 4.151, -5.946], [-2.076, 8.307, -5.969], [-2.077, 10.385, -4.323], [-6.231, 6.231, -4.323], [2.077, 6.231, -4.323], [-2.077, 2.077, -4.323], [-2.077, 6.231, -4.323], [-4.154, 2.077, -2.726], [-4.154, 6.231, -2.726], [-4.154, 10.385, -2.726], [0.0, 2.077, -2.726], [0.0, 6.231, -2.726], [-4.154, 4.154, -1.363], [-4.154, 8.308, -1.363], [0.0, 0.0, -1.363], [0.0, 4.154, -1.363], [0.0, 8.308, -1.363], [-6.231, 4.154, 0.0], [2.077, 4.154, 0.0], [2.077, 8.308, 0.0], [-2.077, 4.154, 0.0], [-2.077, 8.308, 0.0], [-2.077, 10.385, 1.597], [-6.231, 6.231, 1.597], [2.077, 6.231, 1.597], [-2.077, 2.077, 1.597], [-2.077, 6.231, 1.597], [-4.154, 2.077, 3.195], [-4.154, 6.231, 3.195], [-4.154, 10.385, 3.195], [0.0, 2.077, 3.195], [0.0, 6.231, 3.195], [-4.154, 4.154, 4.557], [-4.154, 8.308, 4.557], [0.0, 0.0, 4.557], [0.0, 4.154, 4.557], [0.0, 8.308, 4.557], [-6.249, 3.981, 5.916], [2.079, 4.196, 5.907], [2.07, 8.326, 5.935], [-2.074, 4.188, 5.922], [-2.051, 8.318, 5.962], [-6.205, 6.136, 7.288], [-2.147, 2.122, 7.5], [-1.897, 6.243, 7.558], [2.186, 6.28, 7.552], [-2.18, 10.293, 7.711], [-4.152, 6.425, 8.913], [0.021, 2.175, 9.0], [-4.157, 2.126, 9.265], [0.182, 6.084, 9.332], [-4.238, 10.244, 9.415], [-6.161, 7.884, 10.287], [-1.48, 4.106, 10.296], [-4.296, 4.463, 10.301], [-8.224, 4.237, 10.287], [0.17, 8.276, 10.544], [-6.356, 5.072, 11.634], [2.371, 8.608, 12.0], [-2.937, 5.677, 12.21], [-1.411, 7.611, 12.29], [-2.076, 2.705, 12.68], [-2.271, 9.872, 12.975], [1.97, 4.467, 12.992], [-4.74, 3.891, 13.768], [-4.823, 10.87, 13.916], [0.559, 1.952, 13.956], [-0.647, 5.249, 13.943], [0.409, 8.85, 14.132], [-3.741, 7.536, 14.194], [-2.105, 2.799, 15.299], [-2.158, 9.789, 15.39], [2.007, 4.216, 15.403], [-7.058, 3.801, 15.842], [1.236, 6.56, 15.898], [-2.905, 5.137, 15.911], [-5.51, 6.049, 16.996], [2.796, 8.836, 17.005], [-1.373, 7.437, 17.024], [-4.374, 2.698, 17.209], [-0.254, 4.065, 17.228], [-4.408, 9.632, 17.248], [-2.852, 4.986, 18.348], [1.29, 6.384, 18.35], [-7.0, 3.624, 18.324], [-3.621, 7.285, 18.959], [0.533, 8.675, 18.955], [0.541, 1.745, 18.954], [-2.071, 2.644, 20.081], [-6.228, 8.19, 20.084], [-2.075, 9.579, 20.082], [3.21, 7.585, 20.284], [-5.102, 4.818, 20.28], [-0.954, 6.203, 20.289], [-3.561, 7.111, 21.417], [0.594, 8.494, 21.415], [0.602, 1.566, 21.414], [-4.316, 9.392, 22.046], [-4.319, 2.477, 22.033], [-0.173, 3.851, 22.034]]}, "structure_relaxed_in_r2scan": {"lattice_angstrom": [[4.154, 8.308, 0.0], [-8.308, 4.154, 0.0], [-1.352, 2.403, 40.236]], "species": ["Er", "Er", "Er", "Er", "Er", "Er", "Si", "Si", "Si", "Si", "Si", "Si", "Er", "Er", "Er", "Er", "Er", "Er", "As", "As", "As", "As", "As", "In", "In", "In", "In", "In", "Er", "Er", "As", "As", "As", "As", "As", "Ga", "Ga", "Ga", "Ga", "Ga", "As", "As", "As", "As", "As", "In", "In", "In", "In", "In", "As", "As", "As", "As", "As", "Ga", "Ga", "Ga", "Ga", "Ga", "As", "As", "As", "As", "As", "In", "In", "In", "In", "In", "As", "As", "As", "As", "As", "Ga", "Ga", "Ga", "Ga", "Ga", "As", "As", "As", "As", "As", "In", "In", "In", "In", "In", "As", "As", "As", "As", "As", "Er", "Ga", "Ga", "Ga", "Ga", "As", "As", "As", "Ga", "As", "As", "As", "Er", "Er", "Er", "Er", "Er", "Er", "Si", "Si", "Si", "Si", "Si", "Si", "Er", "Er", "Er", "Er", "Er", "Er", "Si", "Si", "Si", "Si", "Si", "Si", "Er", "Er", "Er", "Er", "Er", "Er", "Si", "Si", "Si", "Si", "Si", "Si"], "cartesian_positions_angstrom": [[-5.609, 7.98, -17.286], [-1.462, 2.444, -17.287], [-1.449, 9.356, -17.285], [-4.494, 11.584, -17.053], [-0.357, 6.05, -17.059], [-4.508, 4.67, -17.056], [-7.124, 5.545, -15.946], [1.208, 8.34, -15.932], [-2.948, 6.904, -15.858], [0.417, 3.73, -15.496], [-3.713, 9.263, -15.509], [-3.746, 2.364, -15.503], [2.038, 5.999, -14.251], [-2.187, 4.611, -14.149], [-6.382, 3.179, -14.1], [-5.38, 6.837, -13.982], [-0.985, 8.254, -13.884], [-1.031, 1.342, -13.901], [0.335, 3.956, -13.124], [-3.811, 9.188, -13.117], [-3.789, 2.488, -13.119], [1.354, 7.656, -12.132], [-6.822, 5.061, -12.1], [-2.015, 6.606, -11.13], [-2.11, 1.584, -10.889], [-6.344, 7.218, -10.502], [-1.979, 9.572, -10.91], [2.04, 5.902, -10.276], [-6.256, 4.054, -9.585], [-2.053, 4.059, -9.222], [-4.133, 6.139, -8.892], [-0.02, 10.493, -8.739], [0.033, 2.116, -8.657], [-0.132, 6.196, -8.736], [-4.077, 10.417, -8.783], [-4.199, 4.174, -7.131], [-4.062, 8.267, -7.442], [-0.157, -0.02, -7.28], [0.218, 4.181, -7.202], [-0.073, 8.319, -7.392], [-6.324, 4.155, -5.919], [2.252, 4.16, -5.915], [1.965, 8.315, -5.941], [-2.002, 4.159, -5.926], [-2.082, 8.308, -5.961], [-2.077, 10.385, -4.323], [-6.231, 6.231, -4.323], [2.077, 6.231, -4.323], [-2.077, 2.077, -4.323], [-2.077, 6.231, -4.323], [-4.154, 2.077, -2.726], [-4.154, 6.231, -2.726], [-4.154, 10.385, -2.726], [0.0, 2.077, -2.726], [0.0, 6.231, -2.726], [-4.154, 4.154, -1.363], [-4.154, 8.308, -1.363], [0.0, 0.0, -1.363], [0.0, 4.154, -1.363], [0.0, 8.308, -1.363], [-6.231, 4.154, 0.0], [2.077, 4.154, 0.0], [2.077, 8.308, 0.0], [-2.077, 4.154, 0.0], [-2.077, 8.308, 0.0], [-2.077, 10.385, 1.597], [-6.231, 6.231, 1.597], [2.077, 6.231, 1.597], [-2.077, 2.077, 1.597], [-2.077, 6.231, 1.597], [-4.154, 2.077, 3.195], [-4.154, 6.231, 3.195], [-4.154, 10.385, 3.195], [0.0, 2.077, 3.195], [0.0, 6.231, 3.195], [-4.154, 4.154, 4.557], [-4.154, 8.308, 4.557], [0.0, 0.0, 4.557], [0.0, 4.154, 4.557], [0.0, 8.308, 4.557], [-6.244, 3.976, 5.912], [2.08, 4.191, 5.892], [2.071, 8.323, 5.934], [-2.075, 4.188, 5.929], [-2.052, 8.32, 5.957], [-6.199, 6.134, 7.299], [-2.155, 2.117, 7.533], [-1.901, 6.252, 7.582], [2.191, 6.265, 7.561], [-2.166, 10.29, 7.739], [-4.162, 6.451, 8.922], [0.041, 2.123, 9.005], [-4.164, 2.134, 9.31], [0.186, 6.067, 9.308], [-4.237, 10.203, 9.408], [-6.176, 7.821, 10.316], [-1.507, 4.02, 10.302], [-4.321, 4.503, 10.361], [-8.224, 4.19, 10.331], [0.184, 8.242, 10.588], [-6.38, 5.083, 11.667], [2.35, 8.536, 12.032], [-2.917, 5.656, 12.246], [-1.449, 7.607, 12.289], [-2.051, 2.728, 12.692], [-2.259, 9.893, 12.979], [2.0, 4.422, 12.982], [-4.716, 3.903, 13.774], [-4.838, 10.813, 13.936], [0.572, 1.97, 13.956], [-0.612, 5.239, 13.931], [0.404, 8.847, 14.112], [-3.733, 7.551, 14.206], [-2.1, 2.751, 15.322], [-2.149, 9.751, 15.407], [2.028, 4.167, 15.41], [-7.053, 3.784, 15.799], [1.234, 6.573, 15.849], [-2.891, 5.134, 15.858], [-5.501, 6.014, 16.951], [2.806, 8.812, 16.974], [-1.366, 7.422, 16.983], [-4.388, 2.721, 17.172], [-0.259, 4.09, 17.184], [-4.418, 9.647, 17.198], [-2.857, 4.995, 18.292], [1.285, 6.398, 18.293], [-7.01, 3.629, 18.274], [-3.628, 7.301, 18.845], [0.52, 8.707, 18.861], [0.528, 1.779, 18.85], [-2.081, 2.668, 19.971], [-6.23, 8.209, 19.96], [-2.083, 9.581, 19.96], [3.186, 7.644, 20.178], [-5.123, 4.88, 20.171], [-0.975, 6.261, 20.181], [-3.578, 7.151, 21.297], [0.576, 8.544, 21.304], [0.58, 1.616, 21.298], [-4.341, 9.454, 21.879], [-4.343, 2.543, 21.863], [-0.2, 3.933, 21.858]]}}, {"contact_face": "(021)", "contact_strains_percent": [-1.6, -3.2], "area_angstrom2": 103.5, "formula": "As54Er44Ga24In24Si32", "electron_barrier_eV": -0.38, "hole_barrier_eV": 0.9, "interface_energy_J_per_m2": -0.28, "rough_electron_barriers_at_the_semiconductors_upper_and_lower_faces_from_the_field_in_its_middle_eV": [-0.47, -0.3], "k_mesh": [4, 2, 1], "largest_force_eV_per_angstrom": 0.071, "relaxation_settled": true, "thickest_mixed_layer_angstrom": 1.9, "contact_atoms": 76, "contact_atoms_over_3.6_angstrom_from_the_semiconductors": 54, "structure_from_the_learned_potential": {"lattice_angstrom": [[8.308, 0.0, 0.0], [0.0, 12.462, 0.0], [2.058, 5.763, 41.038]], "species": ["Er", "Er", "Er", "Er", "Si", "Si", "Si", "Si", "Si", "Si", "Si", "Si", "Er", "Er", "Er", "Er", "Er", "Er", "Er", "Er", "As", "As", "As", "As", "As", "As", "Er", "Er", "In", "In", "In", "In", "In", "In", "As", "As", "As", "As", "As", "As", "Ga", "Ga", "Ga", "Ga", "Ga", "Ga", "As", "As", "As", "As", "As", "As", "In", "In", "In", "In", "In", "In", "As", "As", "As", "As", "As", "As", "Ga", "Ga", "Ga", "Ga", "Ga", "Ga", "As", "As", "As", "As", "As", "As", "In", "In", "In", "In", "In", "In", "As", "As", "As", "As", "As", "As", "Ga", "Ga", "Ga", "Ga", "Ga", "Ga", "As", "As", "As", "As", "As", "As", "In", "In", "In", "In", "In", "In", "As", "As", "As", "As", "As", "As", "Ga", "Ga", "Ga", "Ga", "Ga", "Ga", "Er", "Er", "As", "As", "As", "As", "As", "As", "Er", "Er", "Er", "Er", "Er", "Er", "Er", "Er", "Si", "Si", "Si", "Si", "Si", "Si", "Si", "Si", "Er", "Er", "Er", "Er", "Er", "Er", "Er", "Er", "Si", "Si", "Si", "Si", "Si", "Si", "Si", "Si", "Er", "Er", "Er", "Er", "Er", "Er", "Er", "Er", "Si", "Si", "Si", "Si", "Si", "Si", "Si", "Si", "Er", "Er", "Er", "Er"], "cartesian_positions_angstrom": [[6.24, 5.5, -17.181], [2.086, 5.5, -17.181], [8.317, 11.683, -17.186], [4.163, 11.683, -17.186], [2.084, 0.869, -16.109], [6.238, 0.869, -16.109], [4.162, 7.07, -15.806], [8.316, 7.07, -15.806], [2.085, 3.174, -15.429], [6.239, 3.174, -15.429], [4.166, 9.443, -15.331], [0.012, 9.443, -15.331], [4.162, 4.738, -14.08], [8.316, 4.738, -14.08], [4.16, 1.445, -14.141], [8.314, 1.445, -14.141], [2.087, 11.095, -14.081], [6.241, 11.095, -14.081], [2.085, 7.636, -13.702], [6.239, 7.636, -13.702], [4.161, 9.506, -12.838], [8.315, 9.506, -12.838], [6.237, 0.85, -12.254], [2.083, 0.85, -12.254], [2.081, 5.104, -12.158], [6.236, 5.104, -12.158], [8.315, 12.054, -10.816], [4.161, 12.054, -10.816], [6.246, 2.93, -10.509], [2.092, 2.93, -10.509], [2.084, 9.609, -10.369], [6.238, 9.609, -10.369], [2.077, 6.794, -10.13], [6.231, 6.794, -10.13], [4.167, 2.17, -8.931], [0.013, 2.169, -8.931], [4.157, 10.29, -8.624], [8.312, 10.29, -8.624], [8.308, 6.226, -8.634], [4.154, 6.226, -8.634], [0.006, -0.003, -7.337], [8.313, 4.148, -7.309], [8.31, 8.221, -7.21], [4.16, 12.459, -7.337], [4.159, 4.149, -7.309], [4.156, 8.221, -7.211], [6.237, 0.026, -5.978], [6.236, 4.127, -5.946], [6.234, 8.313, -5.885], [2.083, 12.488, -5.978], [2.082, 4.127, -5.946], [2.08, 8.313, -5.885], [6.231, 10.385, -4.323], [6.231, 2.077, -4.323], [6.231, 6.231, -4.323], [2.077, 10.385, -4.323], [2.077, 2.077, -4.323], [2.077, 6.231, -4.323], [0.0, 10.385, -2.726], [8.308, 2.077, -2.726], [8.308, 6.231, -2.726], [4.154, 10.385, -2.726], [4.154, 2.077, -2.726], [4.154, 6.231, -2.726], [0.0, 0.0, -1.363], [8.308, 4.154, -1.363], [8.308, 8.308, -1.363], [4.154, 12.462, -1.363], [4.154, 4.154, -1.363], [4.154, 8.308, -1.363], [6.231, 0.0, 0.0], [6.231, 4.154, 0.0], [6.231, 8.308, 0.0], [2.077, 12.462, 0.0], [2.077, 4.154, 0.0], [2.077, 8.308, 0.0], [6.231, 10.385, 1.597], [6.231, 2.077, 1.597], [6.231, 6.231, 1.597], [2.077, 10.385, 1.597], [2.077, 2.077, 1.597], [2.077, 6.231, 1.597], [0.0, 10.385, 3.195], [8.308, 2.077, 3.195], [8.308, 6.231, 3.195], [4.154, 10.385, 3.195], [4.154, 2.077, 3.195], [4.154, 6.231, 3.195], [0.0, 0.0, 4.557], [8.308, 4.154, 4.557], [8.308, 8.308, 4.557], [4.154, 12.462, 4.557], [4.154, 4.154, 4.557], [4.154, 8.308, 4.557], [6.23, -0.004, 5.93], [6.248, 4.105, 5.929], [6.232, 8.335, 5.985], [2.078, 12.458, 5.93], [2.061, 4.103, 5.927], [2.077, 8.336, 5.985], [2.061, 6.186, 7.456], [6.237, 6.187, 7.459], [6.227, 2.054, 7.539], [2.076, 2.053, 7.539], [6.203, 10.426, 7.573], [2.095, 10.426, 7.574], [8.303, 10.645, 9.108], [4.152, 1.929, 9.11], [8.307, 2.099, 9.117], [4.15, 10.51, 9.183], [4.148, 5.874, 9.118], [8.309, 6.341, 9.32], [4.146, 3.813, 10.604], [4.158, 12.494, 10.638], [0.004, 0.155, 10.636], [8.302, 4.02, 10.602], [8.3, 8.951, 10.801], [4.146, 8.834, 10.933], [6.028, 6.571, 11.172], [2.267, 6.567, 11.182], [2.083, 0.172, 11.922], [6.234, 0.174, 11.921], [6.243, 3.966, 12.115], [2.054, 3.96, 12.116], [1.964, 9.128, 12.278], [6.329, 9.129, 12.278], [4.146, 8.151, 14.047], [4.148, 4.845, 14.072], [6.22, 1.923, 14.108], [2.067, 1.922, 14.108], [8.299, 8.169, 14.138], [8.3, 4.827, 14.121], [2.079, 11.049, 14.305], [6.213, 11.049, 14.305], [2.074, 6.399, 15.413], [6.218, 6.4, 15.416], [8.298, 0.207, 15.483], [4.144, 0.217, 15.488], [8.299, 2.564, 16.054], [4.144, 2.568, 16.054], [6.214, 8.7, 16.168], [2.076, 8.699, 16.167], [2.069, 4.138, 17.296], [6.223, 4.138, 17.297], [8.3, 10.354, 17.297], [4.145, 10.361, 17.304], [2.066, 0.731, 17.482], [6.223, 0.731, 17.482], [4.145, 6.914, 17.456], [8.299, 6.914, 17.463], [2.07, 8.564, 18.634], [6.218, 8.564, 18.634], [4.144, 2.352, 18.646], [8.298, 2.352, 18.648], [2.069, 10.896, 19.319], [6.223, 10.896, 19.319], [4.145, 4.651, 19.329], [8.299, 4.649, 19.33], [2.068, 6.274, 20.493], [6.222, 6.274, 20.493], [4.146, 12.529, 20.522], [8.3, 12.529, 20.523], [2.067, 2.845, 20.657], [6.221, 2.845, 20.657], [4.144, 9.09, 20.637], [8.298, 9.09, 20.634], [2.066, 10.731, 21.821], [6.221, 10.731, 21.821], [4.143, 4.456, 21.833], [8.297, 4.456, 21.834], [2.069, 0.577, 22.534], [6.223, 0.577, 22.533], [4.144, 6.777, 22.476], [8.298, 6.777, 22.476], [2.067, 8.436, 23.613], [6.221, 8.436, 23.613], [4.146, 2.173, 23.77], [8.3, 2.173, 23.77]]}, "structure_relaxed_in_r2scan": {"lattice_angstrom": [[8.308, 0.0, 0.0], [0.0, 12.462, 0.0], [2.063, 5.857, 40.789]], "species": ["Er", "Er", "Er", "Er", "Si", "Si", "Si", "Si", "Si", "Si", "Si", "Si", "Er", "Er", "Er", "Er", "Er", "Er", "Er", "Er", "As", "As", "As", "As", "As", "As", "Er", "Er", "In", "In", "In", "In", "In", "In", "As", "As", "As", "As", "As", "As", "Ga", "Ga", "Ga", "Ga", "Ga", "Ga", "As", "As", "As", "As", "As", "As", "In", "In", "In", "In", "In", "In", "As", "As", "As", "As", "As", "As", "Ga", "Ga", "Ga", "Ga", "Ga", "Ga", "As", "As", "As", "As", "As", "As", "In", "In", "In", "In", "In", "In", "As", "As", "As", "As", "As", "As", "Ga", "Ga", "Ga", "Ga", "Ga", "Ga", "As", "As", "As", "As", "As", "As", "In", "In", "In", "In", "In", "In", "As", "As", "As", "As", "As", "As", "Ga", "Ga", "Ga", "Ga", "Ga", "Ga", "Er", "Er", "As", "As", "As", "As", "As", "As", "Er", "Er", "Er", "Er", "Er", "Er", "Er", "Er", "Si", "Si", "Si", "Si", "Si", "Si", "Si", "Si", "Er", "Er", "Er", "Er", "Er", "Er", "Er", "Er", "Si", "Si", "Si", "Si", "Si", "Si", "Si", "Si", "Er", "Er", "Er", "Er", "Er", "Er", "Er", "Er", "Si", "Si", "Si", "Si", "Si", "Si", "Si", "Si", "Er", "Er", "Er", "Er"], "cartesian_positions_angstrom": [[6.237, 5.469, -17.099], [2.083, 5.469, -17.099], [8.314, 11.682, -17.102], [4.16, 11.682, -17.102], [2.083, 0.84, -16.012], [6.237, 0.84, -16.012], [4.159, 7.036, -15.774], [8.314, 7.036, -15.775], [2.082, 3.173, -15.337], [6.237, 3.174, -15.337], [4.16, 9.444, -15.319], [0.005, 9.444, -15.319], [4.16, 4.739, -14.077], [8.313, 4.739, -14.077], [4.159, 1.41, -14.095], [8.314, 1.41, -14.095], [2.082, 11.041, -14.008], [6.237, 11.042, -14.009], [2.083, 7.604, -13.748], [6.237, 7.605, -13.747], [4.16, 9.441, -12.803], [8.314, 9.441, -12.803], [6.236, 0.826, -12.218], [2.082, 0.825, -12.217], [2.082, 5.052, -12.168], [6.236, 5.054, -12.168], [8.313, 11.984, -10.875], [4.159, 11.984, -10.875], [6.235, 2.908, -10.466], [2.08, 2.907, -10.465], [2.081, 9.62, -10.416], [6.236, 9.62, -10.415], [2.079, 6.809, -10.179], [6.234, 6.81, -10.178], [4.157, 2.145, -8.881], [0.003, 2.145, -8.881], [4.158, 10.306, -8.634], [8.312, 10.306, -8.633], [8.311, 6.229, -8.648], [4.156, 6.229, -8.648], [0.002, -0.006, -7.356], [8.311, 4.157, -7.317], [8.311, 8.234, -7.234], [4.156, 12.457, -7.356], [4.157, 4.157, -7.317], [4.156, 8.234, -7.234], [6.233, 0.026, -5.967], [6.234, 4.137, -5.938], [6.233, 8.314, -5.888], [2.079, 12.489, -5.967], [2.079, 4.137, -5.938], [2.079, 8.314, -5.888], [6.231, 10.385, -4.323], [6.231, 2.077, -4.323], [6.231, 6.231, -4.323], [2.077, 10.385, -4.323], [2.077, 2.077, -4.323], [2.077, 6.231, -4.323], [0.0, 10.385, -2.726], [8.308, 2.077, -2.726], [8.308, 6.231, -2.726], [4.154, 10.385, -2.726], [4.154, 2.077, -2.726], [4.154, 6.231, -2.726], [0.0, 0.0, -1.363], [8.308, 4.154, -1.363], [8.308, 8.308, -1.363], [4.154, 12.462, -1.363], [4.154, 4.154, -1.363], [4.154, 8.308, -1.363], [6.231, 0.0, 0.0], [6.231, 4.154, 0.0], [6.231, 8.308, 0.0], [2.077, 12.462, 0.0], [2.077, 4.154, 0.0], [2.077, 8.308, 0.0], [6.231, 10.385, 1.597], [6.231, 2.077, 1.597], [6.231, 6.231, 1.597], [2.077, 10.385, 1.597], [2.077, 2.077, 1.597], [2.077, 6.231, 1.597], [0.0, 10.385, 3.195], [8.308, 2.077, 3.195], [8.308, 6.231, 3.195], [4.154, 10.385, 3.195], [4.154, 2.077, 3.195], [4.154, 6.231, 3.195], [0.0, 0.0, 4.557], [8.308, 4.154, 4.557], [8.308, 8.308, 4.557], [4.154, 12.462, 4.557], [4.154, 4.154, 4.557], [4.154, 8.308, 4.557], [6.232, -0.029, 5.946], [6.232, 4.106, 5.908], [6.231, 8.31, 5.97], [2.075, 12.434, 5.946], [2.076, 4.106, 5.908], [2.076, 8.31, 5.97], [2.054, 6.168, 7.508], [6.25, 6.168, 7.507], [6.232, 2.062, 7.552], [2.071, 2.062, 7.552], [6.234, 10.378, 7.616], [2.068, 10.378, 7.616], [8.305, 10.464, 9.211], [4.151, 2.003, 9.126], [8.305, 2.035, 9.139], [4.151, 10.475, 9.196], [4.152, 6.119, 9.206], [8.305, 6.176, 9.249], [4.15, 3.967, 10.563], [4.151, 12.506, 10.645], [-0.003, 0.053, 10.642], [8.304, 4.002, 10.591], [8.303, 8.708, 10.929], [4.147, 8.766, 10.941], [6.176, 6.611, 11.371], [2.12, 6.611, 11.37], [2.073, 0.199, 11.904], [6.229, 0.199, 11.904], [6.219, 3.935, 12.101], [2.079, 3.935, 12.101], [2.058, 9.227, 12.34], [6.237, 9.227, 12.34], [4.147, 8.171, 13.983], [4.147, 4.844, 14.074], [6.223, 1.903, 14.071], [2.07, 1.903, 14.071], [8.301, 8.178, 14.002], [8.301, 4.84, 14.061], [2.07, 11.105, 14.309], [6.224, 11.106, 14.308], [2.068, 6.385, 15.354], [6.226, 6.385, 15.354], [8.301, 0.243, 15.403], [4.147, 0.245, 15.406], [8.3, 2.621, 15.964], [4.146, 2.622, 15.963], [6.222, 8.705, 16.102], [2.071, 8.705, 16.102], [2.068, 4.152, 17.248], [6.224, 4.152, 17.248], [8.3, 10.366, 17.22], [4.146, 10.368, 17.226], [2.068, 0.776, 17.38], [6.224, 0.776, 17.38], [4.146, 6.928, 17.365], [8.301, 6.932, 17.369], [2.07, 8.566, 18.574], [6.222, 8.566, 18.574], [4.146, 2.359, 18.599], [8.3, 2.359, 18.602], [2.069, 10.943, 19.196], [6.223, 10.943, 19.196], [4.146, 4.692, 19.225], [8.3, 4.693, 19.225], [2.069, 6.294, 20.407], [6.223, 6.294, 20.407], [4.146, 12.563, 20.41], [8.3, 12.563, 20.41], [2.069, 2.897, 20.56], [6.223, 2.897, 20.56], [4.146, 9.144, 20.51], [8.3, 9.144, 20.507], [2.069, 10.765, 21.704], [6.223, 10.765, 21.704], [4.146, 4.499, 21.737], [8.3, 4.5, 21.737], [2.069, 0.644, 22.378], [6.223, 0.644, 22.378], [4.146, 6.844, 22.325], [8.3, 6.844, 22.326], [2.069, 8.494, 23.471], [6.223, 8.494, 23.471], [4.146, 2.23, 23.606], [8.3, 2.23, 23.607]]}}, {"contact_face": "(001)", "contact_strains_percent": [6.9, -1.9], "area_angstrom2": 69.0, "formula": "As37Er22Ga16In17Si15", "electron_barrier_eV": -0.45, "hole_barrier_eV": 0.97, "interface_energy_J_per_m2": -0.06, "depth_of_the_deepest_atom_whose_bonding_differs_from_the_bulks_angstrom": 4.7, "k_mesh": [4, 2, 1], "largest_force_eV_per_angstrom": 0.078, "relaxation_settled": true, "thickest_mixed_layer_angstrom": 2.9, "contact_atoms": 37, "contact_atoms_over_3.6_angstrom_from_the_semiconductors": 18, "structure_from_the_learned_potential": {"lattice_angstrom": [[4.154, 4.154, 0.0], [-8.308, 8.308, 0.0], [0.475, 0.173, 38.577]], "species": ["Si", "Si", "Er", "Si", "Er", "Er", "As", "As", "Er", "Er", "As", "As", "As", "Er", "Er", "In", "In", "In", "In", "As", "As", "As", "As", "Ga", "Ga", "Ga", "Ga", "As", "As", "As", "As", "In", "In", "In", "In", "As", "As", "As", "As", "Ga", "Ga", "Ga", "Ga", "As", "As", "As", "As", "In", "In", "In", "In", "As", "As", "As", "As", "Ga", "Ga", "Ga", "Ga", "As", "As", "As", "As", "In", "In", "In", "In", "As", "As", "As", "As", "Ga", "Ga", "Ga", "Ga", "As", "As", "Er", "As", "Er", "Er", "As", "In", "Er", "Er", "Si", "Er", "Si", "Si", "Er", "Er", "Er", "Si", "Si", "Si", "Er", "Er", "Er", "Si", "Si", "Si", "Er", "Er", "Er", "Si", "Si", "Si"], "cartesian_positions_angstrom": [[-3.777, 7.609, -15.848], [0.471, 0.425, -15.772], [1.862, 3.214, -15.642], [0.714, 5.806, -15.534], [-2.257, 10.268, -15.621], [-2.2, 5.194, -15.392], [-0.415, 7.836, -15.122], [2.112, 2.196, -12.871], [-4.224, 8.177, -12.98], [0.049, 0.132, -12.832], [-2.184, 10.338, -12.727], [-2.027, 2.178, -12.589], [-2.186, 6.137, -12.538], [0.049, 4.265, -12.467], [-0.097, 8.24, -12.376], [-6.177, 10.436, -10.04], [-2.014, 2.129, -9.862], [-2.092, 10.411, -9.923], [-2.138, 6.161, -9.766], [-4.169, 8.353, -9.77], [0.024, 0.047, -9.727], [0.066, 4.183, -9.585], [-0.033, 8.257, -9.512], [-0.026, 8.285, -7.182], [-4.179, 8.272, -7.396], [0.025, 0.01, -7.361], [0.029, 4.141, -7.247], [-2.138, 8.305, -5.996], [-6.225, 8.305, -6.031], [2.122, 4.152, -6.003], [-2.063, 4.153, -5.975], [-2.077, 6.231, -4.323], [-6.231, 6.231, -4.323], [2.077, 2.077, -4.323], [2.077, 6.231, -4.323], [0.0, 6.231, -2.726], [-4.154, 6.231, -2.726], [-4.154, 10.385, -2.726], [0.0, 2.077, -2.726], [0.0, 8.308, -1.363], [-4.154, 8.308, -1.363], [0.0, 0.0, -1.363], [0.0, 4.154, -1.363], [-2.077, 8.308, 0.0], [-6.231, 8.308, 0.0], [2.077, 4.154, 0.0], [-2.077, 4.154, 0.0], [-2.077, 6.231, 1.597], [-6.231, 6.231, 1.597], [2.077, 2.077, 1.597], [2.077, 6.231, 1.597], [0.0, 6.231, 3.195], [-4.154, 6.231, 3.195], [-4.154, 10.385, 3.195], [0.0, 2.077, 3.195], [0.0, 8.308, 4.557], [-4.154, 8.308, 4.557], [0.0, 0.0, 4.557], [0.0, 4.154, 4.557], [-2.073, 8.223, 5.963], [-6.228, 8.329, 5.905], [2.052, 4.239, 5.957], [-2.063, 4.117, 5.952], [-6.167, 6.225, 7.41], [1.95, 2.124, 7.43], [-2.052, 6.128, 7.604], [1.996, 6.278, 7.646], [-4.186, 10.419, 8.882], [-4.209, 6.054, 9.183], [0.016, 1.97, 9.22], [-0.037, 6.359, 9.378], [-4.01, 8.38, 10.124], [0.173, 4.122, 10.403], [-4.011, 12.174, 10.513], [-1.43, 8.517, 10.629], [-5.897, 8.04, 11.855], [2.286, 4.016, 12.035], [-3.412, 6.415, 12.182], [-1.465, 4.21, 12.325], [0.61, 6.366, 12.461], [0.308, 1.821, 12.596], [-1.122, 8.446, 13.06], [-4.786, 9.431, 13.855], [-6.101, 6.411, 14.831], [2.346, 3.734, 15.045], [-3.187, 7.469, 15.096], [-1.857, 4.857, 15.139], [-7.294, 9.21, 15.22], [0.987, 6.274, 15.329], [-4.938, 9.061, 17.051], [-0.864, 7.659, 17.055], [-0.791, 2.156, 17.15], [-3.728, 11.823, 17.041], [-3.82, 6.198, 17.047], [0.417, 4.845, 17.123], [2.244, 3.529, 19.015], [-6.09, 6.293, 18.95], [-1.93, 4.908, 19.008], [-7.308, 9.079, 18.995], [-3.178, 7.706, 18.935], [1.016, 6.318, 19.058], [-5.012, 9.039, 20.85], [-0.84, 7.691, 20.817], [-0.785, 2.115, 20.98], [-3.739, 11.731, 20.913], [-3.71, 6.307, 20.871], [0.401, 4.88, 20.982]]}, "structure_relaxed_in_r2scan": {"lattice_angstrom": [[4.154, 4.154, 0.0], [-8.308, 8.308, 0.0], [0.623, 0.08, 38.203]], "species": ["Si", "Si", "Er", "Si", "Er", "Er", "As", "As", "Er", "Er", "As", "As", "As", "Er", "Er", "In", "In", "In", "In", "As", "As", "As", "As", "Ga", "Ga", "Ga", "Ga", "As", "As", "As", "As", "In", "In", "In", "In", "As", "As", "As", "As", "Ga", "Ga", "Ga", "Ga", "As", "As", "As", "As", "In", "In", "In", "In", "As", "As", "As", "As", "Ga", "Ga", "Ga", "Ga", "As", "As", "As", "As", "In", "In", "In", "In", "As", "As", "As", "As", "Ga", "Ga", "Ga", "Ga", "As", "As", "Er", "As", "Er", "Er", "As", "In", "Er", "Er", "Si", "Er", "Si", "Si", "Er", "Er", "Er", "Si", "Si", "Si", "Er", "Er", "Er", "Si", "Si", "Si", "Er", "Er", "Er", "Si", "Si", "Si"], "cartesian_positions_angstrom": [[-3.884, 7.826, -15.636], [0.397, 0.471, -15.559], [1.882, 3.074, -15.457], [0.666, 5.447, -15.128], [-2.399, 10.396, -15.478], [-2.205, 5.627, -15.156], [0.093, 7.717, -15.228], [2.14, 2.124, -12.694], [-4.188, 8.167, -12.673], [0.065, 0.071, -12.656], [-2.125, 10.287, -12.649], [-1.997, 2.09, -12.422], [-2.113, 6.116, -12.371], [0.065, 4.188, -12.351], [-0.029, 8.179, -12.334], [-6.177, 10.348, -9.919], [-2.054, 2.074, -9.723], [-2.12, 10.315, -9.882], [-2.106, 6.171, -9.616], [-4.267, 8.302, -9.678], [0.02, -0.008, -9.602], [0.122, 4.131, -9.502], [-0.056, 8.16, -9.483], [-0.079, 9.116, -7.231], [-4.103, 7.496, -7.319], [0.058, -0.034, -7.229], [-0.046, 4.17, -7.159], [-2.109, 8.308, -5.971], [-6.173, 8.311, -5.981], [2.096, 4.155, -5.962], [-2.147, 4.159, -5.961], [-2.077, 6.231, -4.323], [-6.231, 6.231, -4.323], [2.077, 2.077, -4.323], [2.077, 6.231, -4.323], [0.0, 6.231, -2.726], [-4.154, 6.231, -2.726], [-4.154, 10.385, -2.726], [0.0, 2.077, -2.726], [0.0, 8.308, -1.363], [-4.154, 8.308, -1.363], [0.0, 0.0, -1.363], [0.0, 4.154, -1.363], [-2.077, 8.308, 0.0], [-6.231, 8.308, 0.0], [2.077, 4.154, 0.0], [-2.077, 4.154, 0.0], [-2.077, 6.231, 1.597], [-6.231, 6.231, 1.597], [2.077, 2.077, 1.597], [2.077, 6.231, 1.597], [0.0, 6.231, 3.195], [-4.154, 6.231, 3.195], [-4.154, 10.385, 3.195], [0.0, 2.077, 3.195], [0.0, 8.308, 4.557], [-4.154, 8.308, 4.557], [0.0, 0.0, 4.557], [0.0, 4.154, 4.557], [-2.072, 8.238, 5.944], [-6.234, 8.35, 5.888], [2.055, 4.238, 5.951], [-2.064, 4.121, 5.939], [-6.164, 6.249, 7.417], [1.945, 2.126, 7.479], [-2.056, 6.134, 7.611], [2.028, 6.284, 7.678], [-4.172, 10.398, 8.888], [-4.206, 6.092, 9.159], [0.018, 1.984, 9.272], [-0.041, 6.366, 9.359], [-3.97, 8.368, 10.16], [0.21, 4.151, 10.441], [-4.018, 12.121, 10.57], [-1.371, 8.504, 10.534], [-5.858, 8.063, 11.842], [2.258, 3.99, 12.078], [-3.404, 6.421, 12.275], [-1.484, 4.216, 12.331], [0.62, 6.358, 12.513], [0.354, 1.779, 12.564], [-1.083, 8.483, 12.96], [-4.745, 9.462, 13.833], [-6.129, 6.423, 14.818], [2.293, 3.731, 15.049], [-3.177, 7.444, 15.066], [-1.89, 4.807, 15.142], [-7.269, 9.218, 15.17], [1.004, 6.26, 15.316], [-4.947, 9.047, 16.971], [-0.868, 7.635, 16.987], [-0.777, 2.136, 17.114], [-3.771, 11.8, 16.995], [-3.862, 6.169, 16.963], [0.349, 4.783, 17.057], [2.192, 3.516, 18.941], [-6.113, 6.303, 18.821], [-1.956, 4.902, 18.935], [-7.297, 9.114, 18.907], [-3.155, 7.731, 18.806], [1.054, 6.291, 19.005], [-4.964, 9.056, 20.644], [-0.843, 7.738, 20.625], [-0.847, 2.09, 20.985], [-3.726, 11.739, 20.745], [-3.721, 6.362, 20.762], [0.371, 4.839, 20.893]]}}], "notes_on_the_results": {"notes": ["in cells 1, 2, 3 and 4 the two interfaces together are rich in the semiconductor's anions, as the search could choose among a face's endings and add atoms; a real contact with fewer to draw on could have another barrier", "at electron barriers under 0.17 eV the Fermi level is inside r²SCAN's own conduction band, whose electrons may hold the barrier up", "in all of its cells the two crystals have mixed, so the interface isn't abrupt: the barrier there is that of the mixed layer found, and not of the contact's own crystal and face, and the interface energy includes the heat of that reaction, as far as this thin cell and short search let it go", "the search could add or remove atoms at the chemical potentials given, as if from a reservoir, and the interface energy includes what that gained; had the two crystals been their only source, with pure elements left over or the alloy's proportions shifted, the same cells would give 0.86 J/m², or less if those elements reacted in turn", "along (001) this ordered alloy is a stack of pure planes, and the search tried only three of each face's four endings, so which parent compound's layer meets the contact, and a surplus of up to a plane, may come from that limit or from only a slight preference", "the calculated gap is 0.2 to 0.4 eV narrower than the measured one"]}, "run_times": ["structure search with the learned potential PET-MAD, 6 runs (106 to 178 atoms): 479 to 1,611 s each on 16 vCPUs (AMD EPYC, Intel Xeon).", "r²SCAN relaxation in our DFT code, 3 runs (107 to 172 atoms): 141 to 607 s each on 16 vCPUs (AMD EPYC, Intel Xeon).", "r²SCAN single point in our DFT code (172 atoms): 281 s on 60 vCPUs (AMD EPYC).", "r²SCAN single point in our DFT code, 2 runs (143 to 178 atoms): 152 to 275 s each on 60 vCPUs (AMD EPYC, Intel Xeon).", "r²SCAN relaxation in our DFT code (178 atoms): 208 s on 60 vCPUs (AMD EPYC).", "r²SCAN single point in our DFT code (107 atoms): 143 s on 16 vCPUs (Intel Xeon)."]}